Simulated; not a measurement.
{"formula": "C20H36NiS8", "space_group": "P-1", "property": "Bader charges", "method": {"name": "r²SCAN+rVV10, with Bader's analysis of the density", "program": "our DFT code", "known_error": "In our tests on over 100 crystals, our DFT code's and VASP's mean charges of an element differed by 0.01 e in the median, and by about 0.3 e at most, in perchlorates, where our DFT code's match a calculation with all the electrons."}, "notes": ["Sites are numbered by element in the order of the structure's list, and are given only where an element's atoms differ by 0.05 e or more.", "A Bader charge is not an oxidation state: in a salt it's usually smaller, and in an alloy it also counts how the atoms share the space.", "Our own script averages the atoms' charges, and gives any maximum of the density on a bond between two like atoms of a non-metal or metalloid to those atoms."], "caution": "The crystal's structure or ground state is in some doubt; see the notes after the results.", "values": {"mean_charges_e": {"Ni": 0.56, "C": -0.08, "H": 0.02, "S": 0.07}, "charges_of_unlike_sites_e": {"C1": -0.38, "C2": 0.03, "C3": 0.03, "C4": -0.37, "C5": -0.02, "C6": -0.02, "C7": -0.1, "C8": -0.1, "C9": 0.03, "C10": 0.03, "H1": 0.01, "H2": 0.02, "H3": 0.0, "H4": -0.01, "H5": 0.0, "H6": 0.0, "H7": 0.01, "H8": 0.07, "H9": 0.01, "H10": 0.05, "H11": 0.01, "H12": -0.01, "H13": 0.0, "H14": -0.01, "H15": 0.02, "H16": 0.05, "H17": 0.07, "H18": 0.01, "S1": 0.12, "S2": 0.01, "S3": 0.0, "S4": 0.14}, "mean_basin_volumes_Å3": {"Ni": 14.8, "C": 9.1, "H": 7.0, "S": 25.1}}, "structure": {"cell": {"a": 5.493, "b": 8.552, "c": 14.576, "alpha": 101.31, "beta": 91.88, "gamma": 98.75}, "sites": [["Ni", "1a", 0, 0, 0], ["C", "2i", 0.0413, 0.0129, 0.7937], ["C", "2i", 0.0917, 0.5309, 0.8692], ["C", "2i", 0.1204, 0.5697, 0.1967], ["C", "2i", 0.2534, 0.1167, 0.8371], ["C", "2i", 0.2484, 0.6448, 0.4391], ["C", "2i", 0.2795, 0.6212, 0.8158], ["C", "2i", 0.2973, 0.168, 0.3458], ["C", "2i", 0.3106, 0.6619, 0.1452], ["C", "2i", 0.3616, 0.6775, 0.5389], ["C", "2i", 0.3952, 0.2046, 0.4477], ["H", "2i", 0.0201, 0.617, 0.9234], ["H", "2i", 0.0466, 0.6544, 0.2509], ["H", "2i", 0.0808, 0.5545, 0.4286], ["H", "2i", 0.1796, 0.4514, 0.9056], ["H", "2i", 0.1962, 0.7063, 0.7826], ["H", "2i", 0.2091, 0.4897, 0.2324], ["H", "2i", 0.2004, 0.7549, 0.4209], ["H", "2i", 0.2264, 0.7386, 0.1059], ["H", "2i", 0.2329, 0.7277, 0.5879], ["H", "2i", 0.2557, 0.2767, 0.3239], ["H", "2i", 0.26, 0.2548, 0.4937], ["H", "2i", 0.3507, 0.5369, 0.7607], ["H", "2i", 0.3781, 0.6008, 0.3887], ["H", "2i", 0.393, 0.5645, 0.5583], ["H", "2i", 0.435, 0.6903, 0.8621], ["H", "2i", 0.4037, 0.5796, 0.0966], ["H", "2i", 0.4332, 0.1183, 0.3003], ["H", "2i", 0.4252, 0.0924, 0.4686], ["S", "2i", 0.0179, 0.019, 0.3274], ["S", "2i", 0.1569, 0.0797, 0.1385], ["S", "2i", 0.3026, 0.146, 0.9559], ["S", "2i", 0.4603, 0.2096, 0.7689]], "relaxed_in": "r²SCAN+rVV10", "starting_structure": "a measured one from the Crystallography Open Database"}, "ground_state": {"method": "r²SCAN+rVV10", "program": "our DFT code", "energy_above_hull_meV_per_atom": 78, "magnetic_order": "none"}, "notes_on_the_results": {"notes": ["The remaining notes are on the crystal's structure and ground state.", "Its volume ends 5% smaller than in the measured structure from which it began. The calculation leaves out thermal and zero-point expansion.", "In our tests on crystals of molecules, so narrow a gap in r²SCAN+rVV10 was typically 40 to 50% narrower than HSE06's."]}, "run_times": {"this_property": ["Our DFT code, r²SCAN+rVV10 single point with Bader charges (65 atoms, 80 k-points): 37 s on 16 vCPUs (AMD EPYC)."]}}